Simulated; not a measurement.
{"step": "SiI3OC(CH3)(CHC(CH3)(O))* → SiI2OC(CH3)(CHC(CH3)(O))* + I*", "face": "NiSi(010)", "about": "Part of a network of reactions for the thermal atomic layer deposition of NiSi on itself. The slab was cut from the crystal at rev-vdW-DF2's lattice (a = 5.156, b = 3.364, c = 5.600 Å), and is 6.7 Å thick, with its lowest 40% of atoms held and Ni and Si outermost. In rev-vdW-DF2 its surface energy is 16% above that of the lowest face that was tried, (111), at chemical potentials midway between those of the film's equilibria with its two neighbouring solids. In rev-vdW-DF2's tests of this slab with Cl, CO and an adatom, a finer k-mesh than the energies' moved an energy of adsorption by up to 0.01 eV (0.9%), a wider cell (where the site was the same) by 0.05 eV (3.9%), and more held layers by 0.03 eV (2.3%), where the percentages are of those energies' mean size. Large adsorbates in the wide cell also shift the top atoms sideways, by up to 0.5 Å, which those tests don't cover. ", "method": "Plane-wave PAW DFT in our DFT code. rev-vdW-DF2 made the structures and vibrations, from starts that learned potentials proposed, and r²SCAN+rVV10, optB88-vdW and RPBE are single points on those structures. optB88-vdW is close kin to rev-vdW-DF2, so their agreement shows little, and RPBE has no dispersion, so it binds large fragments too weakly. A star marks what is adsorbed. Each fragment is alone in its cell on a clean face, where a film that grows is crowded and rough. Energies are electronic, with no zero-point energy unless they say so. The slab is Ni60Si60, with its lowest 48 atoms held, in a cell of 1.73 nm² by 25 Å, with a dipole correction. Its k-mesh is 2×2 shifted for structures and 3×3 shifted for energies, which are extrapolated from a Gaussian smearing of 0.2 eV. Each energy had a search for lower electronic states. rev-vdW-DF2's also tested for a magnet, and the other methods have spin only where it found one. Wavenumbers are with the slab held still, so by the reduced mass the stretch of a bond to one of its atoms is too low, by up to about half where that atom is much the lighter. Reactants and products are each at their lowest found, and apart, from runs that aren't among those timed here. For a metal complex that any cycle doses, a whole silane, H2, O2, O3 and N2O, that is only among the forms in which it lands from the gas. Free molecules and solids were relaxed in rev-vdW-DF2 too, in cells and meshes of their own, and each method has one cutoff for them and the slab. Atoms count as bonded within 1.22 times the sum of their covalent radii plus 0.1 Å, and hollows of different stacking aren't told apart.", "search": "The learned potential PET-MAD began 18 scans and 40 guesses with the bonds half made, and refined the lowest, which it also tried at 24 other places. Another learned potential climbed from 32 copies of the lowest tops. DFT tried 3 of the lowest paths, and a lower one may exist. Moves between sites and conformers are taken to be faster than the step. One calculator jumped between all these structures, which is the likely cause of any warning on its trajectory's energy.", "known_errors": ["Against 15 barriers of small molecules on Ru, Rh, Ir and NiAl, derived from measurements (three are those of functionals that match molecular beams, one of them RPBE), the mean absolute error was 0.41 eV (46% of the mean size) in rev-vdW-DF2, 0.50 (55%) in r²SCAN+rVV10, 0.35 (39%) in optB88-vdW and 0.16 (18%) in RPBE. On average rev-vdW-DF2 put the 7 from the gas 0.56 eV (77%) too low, the 5 splittings on the surface 0.29 eV (31%) too low and the 3 recombinations 0.28 eV (22%) too high. In rev-vdW-DF2, 29 differences between them of over 0.2 eV (0.87 on average) were 58% off, and 86% had the right sign. So rev-vdW-DF2 missed our pass mark (0.2 eV and 25%, with differences under 50% off and 85% right in sign). RPBE met it. Trends between faces are barely tested. No measured case had a halogen, a precursor or a large ligand, or was on Mo or a silicide.", "A random 162 steps were searched again on PET-MAD alone, about three times as hard and from another seed. In rev-vdW-DF2 its top was over 0.1 eV lower (about 14% of a typical barrier) in 24, and that much higher in 11. Only 10 of the lower ones were converged saddles that lead to the products, and those were at most 0.5 eV lower.", "As a test of the program alone, VASP made r²SCAN+rVV10 single points on the same structures for 1099 steps of smaller fragments without spin. Its barriers differed from our DFT code's by a mean 0.004 eV (0.6% of their mean size), and by at most 0.03."], "outcome": "The top is a saddle that was converged on DFT's forces, with a negative curvature along its mode. DFT relaxations from its two sides gave the structures before and after it. Those could stop at 0.05 eV/Å, so either may be a shelf and no true minimum.", "top_above_the_reactants_eV": {"rev-vdW-DF2": 0.27, "r²SCAN+rVV10": 0.36, "optB88-vdW": 0.3, "RPBE": 0.36, "range": "0.09 eV, 28% of their mean size (0.09 eV without RPBE)"}, "top_above_the_free_molecule_eV": {"rev-vdW-DF2": -2.57, "r²SCAN+rVV10": -2.96, "optB88-vdW": -2.56, "RPBE": 0.0, "range": "2.96 eV, 146% of their mean size (0.40 eV without RPBE)", "signs": "too near zero to tell"}, "reaction_energy_eV": {"rev-vdW-DF2": -1.52, "r²SCAN+rVV10": -1.53, "optB88-vdW": -1.46, "signs": "agree"}, "rates": {"about": "By transition-state theory, at kT/h over the highest in free energy of the top and the two sides, with no tunnelling, diffusion or count of equivalent paths. Where two fragments meet, a constant is per site, and is to be multiplied by both coverages. The adsorbate's atoms vibrate harmonically on a rigid slab, with imaginary modes and those under 50 cm⁻¹ raised to that, which understates the entropy of what is loosely bound.", "°C": [200, 300, 400], "forward": {"rev-vdW-DF2_zero_point_change_to_the_top_eV": -0.02, "rev-vdW-DF2_prefactor_over_the_top_at_300_°C_per_s": "6.6e+12", "log10_rate_constant_per_s": {"rev-vdW-DF2": [10.1, 10.6, 11.0], "r²SCAN+rVV10": [9.2, 9.9, 10.3], "optB88-vdW": [9.8, 10.4, 10.8], "RPBE": [9.2, 9.9, 10.3], "range": [0.9, 0.7, 0.7], "range_without_RPBE": [0.9, 0.7, 0.7]}}, "backward": {"rev-vdW-DF2_zero_point_change_to_the_top_eV": -0.04, "rev-vdW-DF2_prefactor_over_the_top_at_300_°C_per_s": "1.0e+12", "log10_rate_constant_per_s": {"rev-vdW-DF2": [-6.6, -3.4, -1.1], "r²SCAN+rVV10": [-7.7, -4.3, -1.8], "optB88-vdW": [-6.3, -3.1, -0.8], "RPBE": [-10.8, -6.8, -4.0], "range": [4.5, 3.7, 3.2], "range_without_RPBE": [1.4, 1.2, 1.0]}}, "from_the_gas": {"about": "Of an ideal gas that is trapped at every collision, and then either leaves or takes this step, on 15 sites a nm².", "collisions_per_site_and_s_at_10_Pa": [3600.0, 3300.0, 3000.0], "log10_chance_per_collision": {"rev-vdW-DF2": [0.0, 0.0, 0.0], "r²SCAN+rVV10": [0.0, 0.0, 0.0], "optB88-vdW": [0.0, 0.0, 0.0], "RPBE": [-7.8, -7.8, -7.8], "range": [7.8, 7.8, 7.8], "range_without_RPBE": [0.0, 0.0, 0.0]}}}, "in_rev-vdW-DF2": {"apart": {"SiI3OC(CH3)(CHC(CH3)(O))*": "C to 1 Ni and 1 Si; O to 1 Si; C to 1 Si (×2); I to 1 Ni (×2)", "SiI2OC(CH3)(CHC(CH3)(O))*": "C to 1 Si; O to 1 Si; C to 1 Ni; Si to 1 Si; I to 1 Ni (×2)", "I*": "I to 1 Ni and 2 Si"}, "along_the_path": {"before": {"eV_against_the_top_on_the_structures_mesh": -0.26, "parting_Si15–I16_Å": 2.51, "bonded": "C to 1 Ni and 1 Si; O to 1 Si; C to 1 Si (×2); I to 1 Ni (×2)"}, "top": {"eV_against_the_top_on_the_structures_mesh": 0.0, "parting_Si15–I16_Å": 2.83, "bonded": "C to 1 Ni and 1 Si; O to 1 Si; C to 1 Si (×2); I to 1 Si; I to 1 Ni"}, "after": {"eV_against_the_top_on_the_structures_mesh": -1.86, "parting_Si15–I16_Å": 4.89, "bonded": "C to 1 Ni and 1 Si; O to 1 Si; C to 1 Si (×2); Si to 2 Ni and 1 Si; I to 2 Ni; I to 2 Ni and 1 Si"}}, "at_the_top": {"bonds_to_the_slab_Å": {"C5–Ni(s)": [2.07], "C5–Si(s)": [2.28], "O6–Si(s)": [1.67], "C7–Si(s)": [1.95], "C9–Si(s)": [1.99], "I16–Si(s)": [2.71], "I17–Ni(s)": [2.67]}, "own_bonds_Å": {"C1–C5": 1.52, "C5–O6": 1.49, "C5–C7": 1.53, "C7–C9": 1.55, "C9–C10": 1.53, "C9–O14": 1.45, "O14–Si15": 1.64, "Si15–I16": 2.83, "Si15–I17": 2.62, "Si15–I18": 2.51}, "bader_charge_e": -2.39, "bader_charges_e": {"C1": 0.04, "C5": 0.18, "O6": -1.27, "C7": -0.57, "C9": -0.11, "C10": 0.02, "O14": -1.33, "Si15": 1.53, "I16": -0.28, "I17": -0.27, "I18": -0.4}, "work_function_eV": {"clean": 5.02, "with_it": 4.9}, "d_band_centre_of_the_bonded_atoms_when_clean_eV": -1.77, "largest_move_of_a_slab_atom_Å": 0.2, "wavenumbers_cm-1": "74i 16 35 35 41 49 58 74 80 110 139 165 207 214 229 242 252 264 291 313 325 358 416 453 527 536 642 684 728 742 840 916 934 972 990 1006 1049 1074 1096 1129 1249 1334 1341 1356 1409 1417 1419 2772 2841 2900 2952 2992 3014 3056", "structure_Å": "C1 0.00 0.00 2.81; H2 -1.08 -0.14 2.91; H3 0.48 -0.40 3.73; H4 0.21 1.08 2.75; C5 0.58 -0.70 1.60; O6 2.01 -0.28 1.51; C7 0.66 -2.23 1.63; H8 1.34 -2.46 2.48; C9 -0.60 -3.11 1.81; C10 -0.18 -4.47 2.37; H11 0.30 -4.33 3.35; H12 -1.02 -5.16 2.47; H13 0.57 -4.98 1.71; O14 -1.45 -2.53 2.83; Si15 -3.08 -2.49 3.03; I16 -4.85 -0.38 2.36; I17 -4.16 -4.81 2.47; I18 -3.22 -2.13 5.51; Si(s) 1.78 0.44 0.03; Ni(s) -0.44 0.14 0.00; Si(s) 1.55 -2.89 0.03; Si(s) -1.63 -3.25 0.11; Si(s) -5.81 0.40 -0.06; Ni(s) -3.95 -3.61 0.09"}}, "notes": ["SiI3OC(CH3)(CHC(CH3)(O))* is taken as it lands from the gas, with no full bond from its Si to the slab. A form with one may be much lower, and may be the one in which it lands on another face.", "Whatever has over nine atoms other than H is in a wider cell than the rest. Each energy is taken against its own cell's clean slab."], "doubts": ["Some of these results are doubtful; see the notes after them."], "notes_on_the_results": {"doubts": ["On PET-MAD the molecule broke as it landed in 23 of 112 tries, so it probably also has a faster way to split than this one."]}, "run_times": ["a search for a fragment's poses with the learned potential PET-MAD (138 atoms): 1,686 s on 16 vCPUs (Intel Xeon).", "a search for a step's saddles with the learned potential PET-MAD (138 atoms): 2,763 s on 16 vCPUs (Intel Xeon).", "rev-vdW-DF2 search for a saddle and its ends in our DFT code, with the learned potential PET-MAD choosing the steps, 2 runs (138 atoms): 586 to 2,402 s each on 16 vCPUs (AMD EPYC).", "rev-vdW-DF2 relaxation of a slab in our DFT code (120 atoms): 128 s on 16 vCPUs (Intel Xeon).", "rev-vdW-DF2 single point on a slab in our DFT code, with a search for lower electronic states, 3 runs (120 to 138 atoms): 95 to 1,151 s each on 16 vCPUs (Intel Xeon).", "r²SCAN+rVV10 single point on a slab in our DFT code, with a search for lower electronic states, 2 runs (120 to 138 atoms): 472 to 697 s each on 16 vCPUs (Intel Xeon).", "optB88-vdW single point on a slab in our DFT code, with a search for lower electronic states, 2 runs (120 to 138 atoms): 124 to 153 s each on 16 vCPUs (AMD EPYC, Intel Xeon).", "RPBE single point on a slab in our DFT code, with a search for lower electronic states, 2 runs (120 to 138 atoms): 119 to 176 s each on 16 vCPUs (Intel Xeon).", "searches for saddles and their ends with a learned potential, and not DFT (138 atoms): 31 s on one shared H100.", "rev-vdW-DF2 force constants of an adsorbate by finite differences in our DFT code, 3 runs (138 atoms): 1,301 to 2,205 s each on 16 vCPUs (AMD EPYC, Intel Xeon)."]}